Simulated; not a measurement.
{"formula": "K3SbS4", "space_group": "Cmc2_1", "property": "the optical frequencies, with the atoms that move in each", "method": {"name": "lattice dynamics at Γ, starting from the crystal as relaxed in optB88-vdW", "program": "VASP 6.6.1", "run_in": "optB88-vdW", "as_run": ["VASP calculated the vibrations at Γ from displacements in optB88-vdW, for the relaxed crystal."], "in_general": "The harmonic frequencies at the zone centre of the primitive cell are calculated in the ground state's own method and magnetic order, for a metal or an insulator. They leave out the longitudinal shift, anharmonicity and the rest of the zone, so they can't show that a crystal is stable. Against 15 or more crystals' measurements, r²SCAN's and HSE06's highest frequency was typically 2 or 3% off, more if soft. Our DFT code gives the force constants, or VASP the forces on displaced atoms, from which our own scripts take them. The scripts impose the crystal's symmetry and the acoustic sum rule, and find the modes."}, "notes": ["VASP calculated the vibrations at Γ from displacements in optB88-vdW, for the relaxed crystal."], "structure": {"cell": {"a": 10.641, "b": 11.213, "c": 7.666}, "sites": [["K", "4a", 0, 0.2052, 0], ["K", "8b", 0.225, 0.4725, 0.007], ["Sb", "4a", 0, 0.2538, 0.5005], ["S", "4a", 0, 0.0668, 0.3509], ["S", "4a", 0, 0.4127, 0.293], ["S", "8b", 0.1823, 0.2681, 0.6793]], "relaxed_in": "optB88-vdW", "starting_structure": "a measured one from the Crystallography Open Database"}, "values": {"lowest_optical_vibration_at_Γ_in_cm⁻¹": 20, "highest_vibration_at_Γ_without_the_longitudinal_shift_in_cm⁻¹": 352}, "notes_on_the_results": {"notes": ["Optical vibrations at Γ in cm⁻¹, each with the element that has the largest share of its kinetic energy: 20 (76% K), 47 (57% K), 50 (79% K), 58 (46% Sb), 61 (46% Sb), 62 (41% K), 66 (81% K), 84 (71% K), 84 (78% K), 84 (58% K), 86 (56% K), 93 (57% K), 105 (82% K), 115 (87% K), 116 (83% K), 129 (47% K), 131 (48% K), 134 (81% S), 135 (63% K), 141 (56% S), 144 (57% S), 148 (85% K), 149 (59% S), 149 (83% K), 152 (76% K), 153 (60% S), 157 (57% S), 174 (94% S), 174 (96% S), 175 (99% S), 175 (93% S), 191 (69% S), 192 (69% S), 192 (84% S), 193 (70% S), 195 (77% S), 197 (78% S), 325 (99% S), 326 (99% S), 336 (77% S), 340 (77% S), 343 (76% S), 345 (72% S), 348 (72% S), 352 (72% S). In a polar crystal these are the transverse frequencies.", "Each element's frequency in cm⁻¹, if one of its atoms moved in every primitive cell, all in step, with the other atoms held, as a root mean square over sites and directions: K 117, Sb 193 and S 218. The root mean square of all the frequencies at Γ, with the three acoustic ones as zero, is 183 cm⁻¹."]}, "run_times": {"this_calculation": ["VASP, optB88-vdW forces in one displaced cell for Γ phonons, 28 runs (16 atoms, 32 k-points): 3.0 to 8.9 min each on 16 vCPUs, summing to 2.7 h."]}}